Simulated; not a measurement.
{"material": "amorphous In₅₅Ga₁₇Zn₁₇Si₁₁ oxide", "nominal_atomic_percent": {"Ga": 6.88, "In": 22.27, "O": 59.51, "Si": 4.45, "Zn": 6.88}, "how_its_cells_were_made": "The learned potential PET-MAD-S 1.6 cooled 6 melts of about 102 atoms (starting temperature 3100 to 3400 K) at 68 to 76 K/ps, with its pressure corrected to DFT's, to 45% of their starting temperature, and then to 300 K in a few ps. VASP, in r²SCAN+rVV10 without spin, then relaxed each glass's atoms and volume at 0 K. Springs kept the hot anions from pairing. So fast a quench leaves more disorder than a real glass has, and the composition may really crystallise or unmix.", "cell": "Number 2 of 6. One cell's values scatter about the glass's.", "atoms_in_the_cell": {"Ga": 7, "In": 23, "O": 62, "Si": 5, "Zn": 7}, "structure": {"method": "A learned potential's quench, last relaxed in r²SCAN+rVV10 by our DFT code.", "cubic_cell_side_angstrom": 10.985, "positions_angstrom": {"Ga": [[3.64, 4.67, 6.78], [3.64, 5.79, 3.32], [10.0, 1.57, 1.33], [1.53, 9.53, 3.92], [5.13, 9.7, 10.6], [0.19, 7.98, 5.9], [0.77, 0.58, 9.72]], "In": [[4.06, 3.66, 10.11], [8.92, 5.5, 6.34], [9.01, 10.04, 3.35], [4.55, 8.85, 2.48], [9.58, 2.51, 8.0], [3.99, 7.95, 5.79], [0.3, 1.62, 4.56], [10.31, 7.88, 9.45], [10.71, 5.07, 0.36], [8.16, 2.04, 4.95], [6.15, 3.17, 7.63], [5.55, 0.27, 4.86], [1.92, 3.49, 1.84], [0.76, 4.68, 5.08], [8.35, 10.83, 10.43], [1.12, 5.5, 8.22], [8.95, 4.39, 2.81], [6.04, 4.53, 4.64], [2.19, 8.8, 8.73], [3.36, 0.77, 1.75], [6.1, 5.9, 1.08], [0.97, 9.66, 0.9], [2.75, 6.8, 0.1]], "O": [[4.63, 5.72, 10.59], [5.0, 2.27, 9.0], [7.46, 9.61, 7.08], [8.03, 6.75, 0.97], [3.5, 8.88, 10.36], [8.07, 9.61, 1.33], [2.69, 3.97, 8.38], [1.61, 2.8, 5.75], [7.27, 3.17, 3.37], [6.6, 1.4, 6.45], [1.82, 8.03, 4.91], [3.44, 7.12, 2.07], [7.56, 3.9, 6.18], [10.48, 4.32, 7.14], [10.53, 5.65, 2.33], [6.69, 7.84, 5.32], [0.46, 7.62, 7.68], [4.97, 10.47, 1.29], [9.92, 0.93, 3.06], [3.06, 9.42, 6.97], [5.11, 4.79, 2.66], [1.94, 1.79, 3.13], [4.45, 6.15, 4.94], [0.31, 2.24, 9.13], [2.76, 6.78, 8.91], [2.0, 0.36, 0.11], [0.79, 7.75, 0.13], [7.51, 0.15, 4.24], [8.53, 8.64, 10.06], [10.37, 0.13, 0.24], [3.83, 0.81, 5.97], [1.87, 4.88, 0.24], [7.93, 3.28, 9.2], [1.51, 10.85, 5.24], [0.45, 9.77, 9.3], [4.73, 1.55, 3.34], [5.19, 5.08, 7.69], [8.81, 0.55, 8.49], [6.11, 7.41, 2.8], [8.63, 8.04, 3.52], [1.93, 0.55, 7.85], [8.73, 4.29, 0.65], [6.35, 10.68, 9.72], [10.46, 5.81, 9.48], [10.11, 9.42, 5.51], [10.08, 3.49, 4.33], [2.2, 4.71, 3.5], [6.1, 8.15, 0.12], [10.95, 3.08, 1.27], [8.09, 7.02, 7.43], [3.7, 2.73, 0.98], [4.54, 9.45, 4.46], [6.3, 3.65, 0.41], [0.02, 9.16, 2.82], [10.45, 6.42, 5.13], [2.54, 9.86, 2.43], [7.73, 5.75, 4.16], [5.44, 7.92, 7.52], [9.77, 1.38, 6.12], [2.15, 5.64, 6.36], [4.53, 3.49, 5.64], [8.28, 1.77, 0.46]], "Si": [[7.78, 3.23, 10.84], [7.27, 7.32, 3.91], [7.71, 8.26, 0.47], [6.98, 8.08, 6.92], [2.59, 10.93, 6.5]], "Zn": [[6.72, 0.22, 7.96], [10.4, 7.3, 3.13], [1.72, 2.46, 7.69], [9.27, 10.49, 6.83], [5.55, 2.85, 2.12], [4.82, 6.6, 8.82], [3.29, 2.3, 4.63]]}}, "density": {"method": "The volume that VASP's r²SCAN+rVV10 gave after the learned potential's quench.", "known_error": "It was 4% from the measured density (root mean square) in 45 oxide glasses and dense films.", "g_per_cm3": 5.91}, "thermal_conductivity": {"method": "Calculated by the harmonic theory of Allen and Feldman, in r²SCAN+rVV10 without spin, by our plane-wave PAW DFT code. That relaxed the cell's atoms again at its volume, to 0.003 eV/Å, and found its force constants by perturbation theory, at 500 eV and Γ. They were interpolated to 4×4×4 wavevectors, with the long-ranged forces of the Born charges. A mode's diffusivity sums its couplings to the others by the heat flux, and we gave that sum's delta function a Gaussian's standard deviation of 1 meV, which is four spacings of the lower half of the modes. The modes have Bose–Einstein statistics, and the structure is frozen at every temperature. Anharmonicity, the long free paths of sound waves, any electrons' heat and a film's interfaces are left out.", "known_error": "It usually reads low, and it failed its check on films. For about 55 bulk oxide glasses at room temperature, it gave a median 0.8 of the measured value, and 0.65 to 1.1 for eight in ten. About a quarter of those were measured as diffusivities, which we multiplied by our own heat capacities. For 19 oxide and nitride films the median was 0.8 too, but that range was 0.5 to 1.6, and it predicted the changes between one laboratory's films no better than assuming none. In–Zn and In–Ga–Zn oxides read 0.45 to 0.75, and no oxide of Hf or Zr could be checked. Other temperatures are nearly unchecked, and the cold values can be much lower still, as Si₃N₄'s was at 100 K.", "at_300_k_w_per_m_k": 0.725, "along_x_y_and_z_at_300_k_w_per_m_k": [0.703, 0.752, 0.721], "by_temperature_w_per_m_k": {"100 K": 0.431, "150 K": 0.553, "200 K": 0.634, "250 K": 0.688, "300 K": 0.725, "400 K": 0.77, "500 K": 0.795, "600 K": 0.809}}, "dielectric_response": {"method": "Perturbation theory in r²SCAN+rVV10 by our DFT code, on a shifted 2×2×2 mesh, with the ions' part from the harmonic modes at Γ. One soft mode can dominate that part in a cell.", "known_error": "These weren't themselves checked against measurements. In 356 oxide cells both constants were a median 2% above those of a method in VASP, whose static constant erred by about 25% against measured oxides. That one was 1.6 to 1.8 times too high for five of nine films with much La or Zr, and only 0.4 to 0.6 of the four highest measured constants, those of Nb₂O₅, SrTa₂O₆, LaLuO₃ and a bismuth borate.", "electronic_dielectric_constant": 3.95, "static_dielectric_constant": 15.2, "mean_born_charges_e": {"Ga": 2.84, "In": 3.23, "O": -2.03, "Si": 3.31, "Zn": 2.14}}, "run_times": ["r²SCAN+rVV10 relaxation, perturbation theory with a field and Allen–Feldman sums in our DFT code (104 atoms): 710 s on 16 vCPUs (AMD EPYC)."]}